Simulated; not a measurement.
{"formula": "LuBiRu2O7", "space_group": "Imma", "property": "relaxed structure and formation energy", "method": {"name": "r²SCAN", "program": "dft", "known_error": "On oxides and halides in our tests, it missed measured formation enthalpies by 0.07 eV per atom and volumes by 1% on average. Its competing phases and elements may have used any of our builds. Put on one zero, their energies agreed within 0.13 meV per atom in nine of ten, but about one magnetic run in fifty ended in another state."}, "notes": ["A learned potential took the relaxation's first steps, and DFT finished it. No distortion of lower symmetry was looked for, except any that an order of spins or orbitals brings, so the crystal may be unstable against one.", "The values with spin–orbit coupling rest on a further run, with no atom moved and the spins started along c. All the others leave it out. In our tests on four compounds of Pb, formation energies lay 0.12 eV per atom below measured enthalpies on average without the coupling, and 0.03 below with it.", "The hull is built from a list of measured and predicted phases of these elements, in the same method. Most of those were relaxed by a learned potential and then loosely by DFT, which in a few left the potential's cell as it was.", "In our tests the cohesive energies of 22 transition metals missed by 0.4 eV per atom on average, and a compound carries its elements' errors in proportion.", "Without spin–orbit coupling, which lowers free atoms of Tl, Pb, Bi and Po, the cohesive energy is too high.", "A label such as Ru1 counts that element's sites, in the structure's order.", "Our list of phases has no other structure of this formula, so none was compared.", "Its gap is called direct or indirect in the zone of the magnetic cell, which is twice as large as the crystal's primitive cell and folds its bands.", "Its band edges weren't searched for again with spin–orbit coupling, so its gap with that may be too wide. Its two gaps alone don't show whether spin–orbit coupling has inverted the bands.", "The magnetic orders were compared without spin–orbit coupling, which is strong on Ru, and can change which is lowest.", "r²SCAN can choose the wrong magnetic order, or give one to a crystal that really has none."], "caution": "Some of these results are doubtful; see the notes after them.", "structure": {"cell": {"a": 7.183, "b": 7.225, "c": 10.22}, "sites": [["Lu", "4a", 0, 0, 0], ["Bi", "4c", 0.25, 0.25, 0.25], ["Ru", "4b", 0, 0, 0.5], ["Ru", "4d", 0.25, 0.25, 0.75], ["O", "4e", 0, 0.25, 0.1136], ["O", "4e", 0, 0.25, 0.4206], ["O", "4e", 0, 0.25, 0.8345], ["O", "16j", 0.2132, 0.0436, 0.6222]], "relaxed_in": "r²SCAN", "before_relaxation": {"source": "a guess, made by putting other elements into another crystal's structure, and relaxing or resizing it with learned potentials", "space_group": "Imma", "cell": {"a": 7.132, "b": 7.185, "c": 10.138}, "sites": [["Lu", "4a", 0, 0, 0], ["Bi", "4c", 0.25, 0.25, 0.25], ["Ru", "4b", 0, 0, 0.5], ["Ru", "4d", 0.25, 0.25, 0.75], ["O", "4e", 0, 0.25, 0.1138], ["O", "4e", 0, 0.25, 0.4205], ["O", "4e", 0, 0.25, 0.8321], ["O", "16j", 0.2111, 0.045, 0.6226]]}}, "values": {"formation_energy_eV_per_atom": -1.819, "energy_above_hull_meV_per_atom": 9, "cohesive_energy_eV_per_atom": 5.37, "band_gap_eV": 0.16, "gap_is_direct": false, "least_direct_gap_eV": 0.34, "density_g_per_cm3": 8.74, "volume_Å3_per_atom": 12.05, "magnetic_order": "antiferromagnetic", "kind_of_order_is_decided_in_this_method": true, "net_moment_μB_per_formula_unit": 0.0, "formation_energy_with_spin_orbit_eV_per_atom": -1.774, "band_gap_with_spin_orbit_eV": 0.1, "dimensions_of_bonding": 3, "is_polar": false, "nearest_neighbours_Å": {"Ru–O": 1.98, "Lu–O": 2.15, "Bi–O": 2.27}, "neighbours": {"Lu": "8 O (2 at 2.15, 4 at 2.43 and 2 at 2.47 Å, the nearest two 180° apart)", "Bi": "8 O (2 at 2.27, 2 at 2.50 and 4 at 2.51 Å)", "Ru1 and Ru2": "6 O at 1.98 to 2.00 Å [RuO₆ octahedron, angles 80 to 100°]", "O1": "2 Lu at 2.15 Å and 2 Bi at 2.27 Å", "O2": "2 Ru at 1.98 Å (132° apart) and 2 Bi at 2.50 Å", "O3": "2 Ru at 1.99 Å (129° apart) and 2 Lu at 2.47 Å", "O4": "2 Ru at 2.00 Å (129° apart), 1 Lu at 2.43 Å and 1 Bi at 2.51 Å"}, "shortest_distances_of_other_pairs_Å": {"Lu–Ru": 3.59, "Bi–Bi": 3.59, "Ru–Ru": 3.59, "Lu–Bi": 3.61, "Bi–Ru": 3.61, "Lu–Lu": 3.61}, "lowest_mixture_of_other_formulas": [{"formula": "Lu2Ru2O7", "space_group": "Fd-3m", "share_of_atoms": 0.5, "formation_energy_eV_per_atom": -2.421, "structure_is_from": "the Materials Project"}, {"formula": "RuO2", "space_group": "P4_2/mnm", "share_of_atoms": 0.273, "formation_energy_eV_per_atom": -1.193, "structure_is_from": "the Materials Project"}, {"formula": "Bi2O3", "space_group": "P2_1/c", "share_of_atoms": 0.227, "formation_energy_eV_per_atom": -1.284, "structure_is_from": "the Materials Project"}], "energy_above_that_mixture_meV_per_atom": 9}, "notes_on_the_results": {"notes": ["Through its 8 O, Lu shares edges with 2 Lu, 4 Bi and 6 Ru. Through its 8 O, Bi shares edges with 4 Lu, 2 Bi and 6 Ru. Through its 6 O, Ru1 shares edges with 2 Lu and 4 Bi, and corners with 6 Ru (Ru–O–Ru 129 to 132°). Through its 6 O, Ru2 shares edges with 4 Lu and 2 Bi, and corners with 6 Ru (Ru–O–Ru 129°).", "The formation energy is relative to hcp Lu (ferromagnetic in r²SCAN, unlike the real metal; the moments lower that metal by about 25 meV per Lu atom), rhombohedral Bi, hcp Ru and O₂ molecules.", "The relaxed crystal is itself among the listed phases, one built by analogy with a form of NdBiRu₂O₇.", "In its magnetic order, a distortion shifts atoms by up to 0.09 Å, which is averaged out in the structure that is given. Before that averaging, Ru2 has 6 O (2 at 1.98, 2 at 1.99 and 2 at 2.02 Å); Ru1 has 6 O (4 at 1.98 and 2 at 2.02 Å).", "Without a U, the gap in r²SCAN of a compound with moments on an open d shell can be several times too narrow."]}, "run_times": {"relaxation_and_ground_state": ["The learned potential PET-MAD, first guess at the structure, which DFT may not use (22 atoms): 15 s on 4 vCPUs (AMD EPYC).", "r²SCAN single point, 5 runs (22 atoms): from 15 s (72 k-points, light settings) to 44 s (4×4×4 k-mesh, spin-polarised, light settings) on 4 vCPUs (Intel Xeon), summing to 2.8 min.", "r²SCAN single point, 13 runs (spin-polarised): from 15 s (22 atoms, 72 k-points, light settings) to 63 s (22 atoms, 7×7×7 k-mesh) on 16 vCPUs (Intel Xeon), summing to 7.4 min.", "r²SCAN relaxation, 3 runs (spin-polarised): from 48 s (22 atoms, 144 k-points, 6 steps) to 2.1 min (44 atoms, 36 k-points, 9 steps) on 16 vCPUs (Intel Xeon), summing to 4.2 min.", "r²SCAN single point with band energies, 4 runs (44 atoms, spin-polarised): from 32 s (24 k-points, bands at 14 k-points) to 2.6 min (72 k-points, bands at 71 k-points) on 16 vCPUs (Intel Xeon), summing to 6.4 min.", "r²SCAN+SOC single point with band energies (44 atoms, 24 k-points, bands at 14 k-points): 2.8 min on 16 vCPUs (Intel Xeon).", "Together these used 5.8 vCPU-hours."]}}